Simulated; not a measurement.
{"formula": "CuPtWO6", "space_group": "Pc", "property": "magnetic ordering temperature, exchange couplings and magnons", "method": {"name": "r²SCAN+U (U = 3 eV on Cu and 3 eV on W) fit to collinear orders' energies, with a classical Monte Carlo", "program": "The DFT code and UppASD 6.0.2", "known_error": "Our tests had too few crystals with such spins to give its error."}, "notes": ["The couplings are from the energies of collinear orders, with the relaxed crystal held. 14 runs were made, in cells of up to 72 atoms. The k-meshes have 12 to 24 points.", "The magnons are from linear spin-wave theory without anisotropy.", "Without a U, this fit gave KCuF₃ five times its measured temperature, so with spins on Cu its temperatures may be far too high.", "The Curie–Weiss temperature is much rougher than an ordering temperature, and can have the wrong sign where couplings compete.", "A coupling's neighbours are the number of such pairs that an atom of its first site has, on average.", "With the same couplings, quantum spins S would have mean-field and Curie–Weiss temperatures (S + 1)/S times as large as these classical ones.", "With a U the couplings and magnons may still be too strong. Classical spins order too low, which can hide that in the temperature.", "The values leave out spin–orbit coupling.", "The remaining notes are on the crystal's structure and ground state.", "In our tests on ten oxides and oxychlorides of divalent Cu, the gap in r²SCAN with a U missed measured ones by 0.4 eV on average, and was from 1.0 too narrow to 0.4 too wide.", "r²SCAN+U can choose the wrong magnetic order, or give one to a crystal that really has none.", "Where Cu is beyond divalent, the gap and the moments can be false: r²SCAN with a U gave both to LaCuO₃, whose films are paramagnetic metals (Wang et al., arXiv:2504.07369, 2025).", "With a U, an order of the d orbitals can distort a crystal far more than it really does."], "structure": {"cell": {"a": 4.626, "b": 4.642, "c": 10.158, "beta": 115.61}, "sites": [["Cu", "2a", 0, 0.2504, 0], ["Pt", "2a", 0.3257, 0.2359, 0.3307], ["W", "2a", 0.6668, 0.2601, 0.6694], ["O", "2a", 0.0201, 0.0716, 0.8258], ["O", "2a", 0.3202, 0.4413, 0.5042], ["O", "2a", 0.3793, 0.0267, 0.1722], ["O", "2a", 0.6066, 0.4718, 0.8104], ["O", "2a", 0.6952, 0.0695, 0.5059], ["O", "2a", 0.9656, 0.433, 0.1639]], "relaxed_in": "r²SCAN+U (U = 3 eV on Cu and 3 eV on W)", "starting_structure": "a calculated one from the Alexandria database"}, "values": {"neel_temperature_K": 13, "mean_field_temperature_K": 20, "curie_weiss_temperature_K": -13, "model_keeps_the_order": true, "magnon_bandwidth_meV": 11, "fastest_magnon_speed_km_per_s": 6.0, "slowest_magnon_speed_km_per_s": 3.2, "mean_spins_with_what_they_induce_μB": {"Cu": 1.0}, "chief_couplings": [{"pair": "Cu–Cu", "distance_Å": 4.63, "neighbours": 2, "spins": "parallel", "J_meV": 0.07}, {"pair": "Cu–Cu", "distance_Å": 4.64, "neighbours": 2, "spins": "opposed", "J_meV": 0.05}, {"pair": "Cu–Cu", "distance_Å": 5.58, "neighbours": 2, "spins": "parallel", "J_meV": 0.28}, {"pair": "Cu–Cu", "distance_Å": 5.58, "neighbours": 2, "spins": "opposed", "J_meV": 0.01}, {"pair": "Cu–Cu", "distance_Å": 5.68, "neighbours": 2, "spins": "opposed", "J_meV": -0.29}, {"pair": "Cu–Cu", "distance_Å": 5.68, "neighbours": 2, "spins": "parallel", "J_meV": 0.08}, {"pair": "Cu–Cu", "distance_Å": 6.55, "neighbours": 2, "spins": "opposed", "J_meV": -1.89}]}, "ground_state": {"method": "r²SCAN+U", "program": "dft", "energy_above_hull_meV_per_atom": 70, "magnetic_order": "antiferromagnetic"}, "notes_on_the_results": {"notes": ["They are fitted to E = −Σ J e·e over pairs of unit vectors, so a positive J favours parallel spins. There are 7 couplings, out to 6.6 Å, which take in those of longer bonds. The fit has no separate term for one bond within that reach, at 6.55 Å, so its coupling is either missing or taken in by others. The fit misses the energies by 0.02 meV per spin, where those energies span 4.7 meV per spin.", "All of one atom's couplings add up to: Cu +5.11 meV. In such a sum each counts as positive where it favours this order. In the model, parallel spins lie 4.2 meV per spin above this order, with the structure held.", "In the model this order is stable against every small turn, so no spiral, canting or other order lies lower.", "The remaining notes are on the crystal's structure and ground state.", "The crystal's relaxation began in space group P4_2nm with 18 atoms in the primitive cell, and didn't keep that symmetry."]}, "run_times": {"this_property": ["r²SCAN+U single point, 14 runs (spin-polarised): from 21 s (36 atoms, 24 k-points) to 77 s (72 atoms, 16 k-points) on 16 vCPUs, summing to 11 min.", "UppASD, classical Heisenberg Monte Carlo temperature scan with the model's ground state and spin waves (4 spins and 28 couplings per cell, supercells of some thousands of spins): 27 s on 16 vCPUs (AMD EPYC).", "Together these used 3.1 vCPU-hours."]}}